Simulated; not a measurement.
{"formula": "C11H13Cl2N3OPt", "space_group": "P-1", "property": "orbital make-up of the electronic states", "method": {"name": "r²SCAN+rVV10, with Löwdin's projections of the states", "program": "our DFT code", "known_error": "In our tests on 61 crystals, our DFT code and VASP agreed within 0.05 eV on a centre and 1 point on a share nine times in ten, but another choice of orbitals often changes a share by 10 to 60% of itself, and typically moves a centre by 0.1 eV, or by 0.3 for an early metal's d and 0.7 for a metal's p."}, "notes": ["Our DFT code projects the states on free atoms' orbitals, made orthogonal by Löwdin's method, and our own script averages over energy, so counts and shares are approximate.", "A shell's centre is the mean energy of the middle 80% of its filled states, over all its element's atoms, and its marks are the means around their 10% and 90% points. Its count includes its share of the bonds, so a formally empty shell has one too.", "Energies are from the valence-band top, and states are counted down to −12 eV. A shell may have gaps between its marks, so its centre is a mean and needn't be a level. Weight in a distant band can pull a mark far out, and the centre too.", "The shares of the highest filled and the lowest empty state are means over any states that are degenerate with them. Those within 0.3 eV can differ, since a flatter band nearby can outweigh that state.", "The rest of the states lies in shells that aren't named, such as most elements' outer s, or in no orbital, as between the atoms. Most metals' empty p shells aren't projected on, so their neighbours' counts and shares take in part of that weight.", "These states are calculated without spin–orbit coupling, which would split Pt 5d.", "The remaining notes are on the crystal's structure and ground state.", "In a crystal of molecules, the gap in r²SCAN+rVV10 was typically 35 to 45% narrower than by G₀W₀ in our tests.", "With spin–orbit coupling a gap in r²SCAN+rVV10 is usually too narrow, so it needn't be nearer the real one than the gap without."], "caution": "Some of these results are doubtful; see the notes after them.", "structure": {"cell": {"a": 8.929, "b": 8.668, "c": 9.643, "alpha": 102.08, "beta": 99.94, "gamma": 110.4}, "sites": [["N", "2i", 0.0478, 0.184, 0.1202], ["N", "2i", 0.051, 0.2469, 0.0057], ["N", "2i", 0.0861, 0.3606, 0.7849], ["H", "2i", -0.0159, 0.4429, 0.6231], ["H", "2i", 0.0494, 0.839, 0.8325], ["H", "2i", 0.1331, 0.0668, 0.4815], ["H", "2i", 0.2056, 0.1073, 0.2525], ["H", "2i", 0.2332, 0.5183, 0.5247], ["H", "2i", 0.2187, 0.9242, 0.4], ["H", "2i", 0.3538, 0.1286, 0.5183], ["H", "2i", 0.3693, 0.8447, 0.7585], ["H", "2i", 0.4056, 0.2044, 0.0715], ["H", "2i", 0.414, 0.8477, 0.5835], ["H", "2i", 0.4676, 0.3552, 0.8606], ["H", "2i", 0.4825, 0.4791, 0.6513], ["H", "2i", 0.4914, 0.0401, 0.7281], ["Pt", "2i", 0.1053, 0.6948, 0.1216], ["C", "2i", 0.0937, 0.4251, 0.6705], ["C", "2i", 0.1884, 0.1605, 0.1625], ["C", "2i", 0.1958, 0.2653, 0.9734], ["C", "2i", 0.2193, 0.3346, 0.8517], ["C", "2i", 0.2337, 0.0236, 0.4994], ["C", "2i", 0.235, 0.9468, 0.6246], ["C", "2i", 0.233, 0.4675, 0.6182], ["C", "2i", 0.2869, 0.2102, 0.0707], ["C", "2i", 0.3631, 0.3765, 0.8052], ["C", "2i", 0.3702, 0.4448, 0.6876], ["C", "2i", 0.3859, 0.9157, 0.6779], ["O", "2i", 0.117, 0.9107, 0.6782], ["Cl", "2i", 0.275, 0.6289, 0.2871], ["Cl", "2i", 0.3059, 0.7709, -0.001]], "relaxed_in": "r²SCAN+rVV10", "starting_structure": "a measured one from the Crystallography Open Database"}, "values": {"filled_shells": {"N 2p": {"electrons_per_atom": 3.3, "centre_eV": -6.18, "lower_mark_eV": -10.4, "upper_mark_eV": -2.0}, "H 1s": {"electrons_per_atom": 0.6, "centre_eV": -5.95, "lower_mark_eV": -9.6, "upper_mark_eV": -3.9}, "Pt 5d": {"electrons_per_atom": 8.4, "centre_eV": -1.85, "lower_mark_eV": -5.4, "upper_mark_eV": -0.1}, "C 2p": {"electrons_per_atom": 2.7, "centre_eV": -5.31, "lower_mark_eV": -9.2, "upper_mark_eV": -1.9}, "O 2p": {"electrons_per_atom": 4.6, "centre_eV": -3.88, "lower_mark_eV": -7.3, "upper_mark_eV": -0.9}, "Cl 3p": {"electrons_per_atom": 5.5, "centre_eV": -2.22, "lower_mark_eV": -4.0, "upper_mark_eV": -0.5}}, "shares_within_0.3_eV_of_the_valence_band_top_percent": {"Pt 5d": 57, "Cl 3p": 21, "C 2p": 12, "N 2p": 5, "the rest": 5}, "shares_within_0.3_eV_of_the_conduction_band_bottom_percent": {"C 2p": 55, "N 2p": 33, "Pt 5d": 5, "Cl 3p": 1, "the rest": 5}, "shares_of_the_highest_filled_state_percent": {"Pt 5d": 69, "Cl 3p": 11, "C 2p": 5, "N 2p": 4, "O 2p": 1, "the rest": 11}, "shares_of_the_lowest_empty_state_percent": {"C 2p": 56, "N 2p": 32, "Pt 5d": 5, "Cl 3p": 1, "the rest": 6}}, "ground_state": {"method": "r²SCAN+rVV10", "program": "our DFT code", "energy_above_hull_meV_per_atom": 233, "magnetic_order": "none"}, "notes_on_the_results": {"notes": ["What a shell has below the lowest energy that is counted, as in the 2s bands of N, O and F, is left out, so its count can be short. That limit may run through a band here, so the marks and centres of N 2p may depend on it.", "The remaining notes are on the crystal's structure and ground state.", "Its volume ends 6% smaller than in the measured structure from which it began. The calculation leaves out thermal and zero-point expansion."]}, "run_times": {"this_property": ["Our DFT code, r²SCAN+rVV10 single point with density of states (62 atoms, 36 k-points, 294-point k-mesh for the density of states): 4.7 min on 16 vCPUs (Intel Xeon)."]}}